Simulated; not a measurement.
{"material": "Ir(001) on Ti-ended PbTiO₃(100) (tetragonal perovskite structure)", "family": "metal films on oxides and halides", "design": {"metal": "Ir(001)", "substrate": "PbTiO3(100):Ti"}, "interface": "Ir(001) on Ti-ended PbTiO₃(100) (tetragonal perovskite structure)", "metal_structure": "fcc", "model": "A clean film on a clean face, at 0 K. It is strained to a common cell with at least six of its atoms to a layer, and never to a smaller one or a multiple of that, even where the two lattices match, so it usually meets the face at many different sites. The work of adhesion is the work to part them, or twice the metal's surface energy if that is less. The contact angle follows from it by the Young–Dupré equation.", "method": "r²SCAN+rVV10 with PAW at 450 eV, in the DFT code. The learned potential PET-MAD searched for the face's reconstruction and the film's placing, and DFT relaxed the lowest that it found, with the ceramic's lower half held and the film's outer layers rigid. There is no dipole correction. Each material's crystal and surface energy, and an insulator's band edges, were calculated once beforehand, and aren't among this design's timed runs.", "check_against_measurements": {"summary": "The work of adhesion was compared with published wetting, mostly read at second hand (Harding 1970, Ogino 1973, Li 1992, Gladkikh 2015, and others). Nearly all is of liquid drops, whose works were divided by 0.78, the median ratio of the liquids' measured tensions to the calculated surface energies. On 46 pairs, changes were 0.73 J/m² off, against 0.84 for predicting none, but changes of substrate alone were no better than predicting none, and Fe, Co and Ni on silica came out about 1 J/m² too low. So the least change is supported only for a change of metal. A single contact angle, fitted to all pairs, does better, at 0.60. Pairs that reacted in the laboratory were left out, though some are allowed here, such as Ti on MgO. The angle was not scored, and the height and the barrier are unchecked. Three pairs that were found later, on Y₂O₃ and BaTiO₃, were missed by 0.4 to 0.6 J/m², and leave those figures nearly as they are. Only 16 of the listed crystals were compared, so the rest are unchecked, as are films of Sb, Bi and compounds.", "properties": {"work of adhesion": {"bar": "missed, with an error in a change of 0.73 J/m² where at most 0.45 was allowed, and 73% of signs right where 80% were needed", "least_change_taken_as_resolved": "0.8 J/m²"}}, "failed": {"a work of adhesion's change between two substrates": "an error in a change of 0.68 J/m², against a bar of 0.45 and 0.60 for predicting no change"}}, "warnings": ["This face's ending names its highest atoms, or an ionic crystal's highest cation, which needn't make up its whole outer plane.", "A barrier below about 1 eV may be no barrier at all, since r²SCAN's Fermi level stops near its own conduction edge, which lies up to 0.8 eV below HSE06's.", "There is no Hubbard U, and no spin unless the metal is a magnet, so electrons that pass to the oxide's cations are poorly described.", "There is no spin–orbit coupling, which weakens the bonds of metallic bismuth, and lowers the conduction edge of a compound of lead or bismuth."], "work_of_adhesion_J_per_m2": 1.84, "work_to_part_J_per_m2": 1.84, "work_to_part_before_sides_relax_J_per_m2": 2.71, "work_to_part_by_PET_MAD_J_per_m2": 0.99, "given_back_as_sides_relax_J_per_m2": {"film": 0.22, "ceramic": 0.65}, "contact_angle_degrees": 119, "metal_surface_energy_J_per_m2": 3.55, "ceramic_surface_energy_mean_of_both_faces_J_per_m2": 1.07, "first_layer_above_highest_ceramic_atom_angstrom": 1.71, "first_layer_to_nearest_ceramic_atom": {"Ir–Ti": {"least_angstrom": 2.48, "mean_angstrom": 2.78, "film_atoms": 9, "film_atoms_near_the_least": 6, "near_means_within_angstrom": 0.35}, "Ir–O": {"least_angstrom": 2.06, "mean_angstrom": 2.36, "film_atoms": 9, "film_atoms_near_the_least": 7, "near_means_within_angstrom": 0.35}, "Ir–Pb": {"least_angstrom": 4.18, "mean_angstrom": 4.52, "film_atoms": 9, "film_atoms_near_the_least": 5, "near_means_within_angstrom": 0.35}}, "in_the_top_angstrom_of_a_cell_of_the_bare_face": "2 O and 1 Ti", "area_angstrom2": 65.3, "film_principal_strains": [0.0364, -0.0473], "angle_as_laid_between_film_shortest_in_plane_bond_and_face_shortest_repeat_degrees": 0.0, "k_mesh": [3, 3, 1], "electron_barrier_with_HSE06_edges_eV": 1.0, "ceramic_HSE06_gap_on_its_mesh_eV": 2.93, "barrier_range_over_the_middle_atoms_eV": 0.22, "barrier_definition": "The bulk's HSE06 conduction edge, lined up on the electrostatic potential at the slab's middle atoms, less the slab's r²SCAN+rVV10 Fermi level. The range is the span of those atoms' line-ups. That span is between single sites of a thin, relaxed slab, and isn't the mean's error. In 173 test designs the innermost atoms alone moved the mean by at most about 0.25 eV.", "bulk_HSE06_and_r2SCAN_edges_seconds_on_16_CPUs": 9, "crystals": ["PbTiO₃ is indexed in P4mm, with a = 3.874 Å, c = 4.215 Å, as DFT relaxed it. It started from the Crystallography Open Database's entry 2107521, which PET-MAD relaxed first."], "structure_relaxed_by_PET_MAD": {"cell_angstrom": [[7.749, 0.0, 0.0], [0.0, 8.43, 0.0], [0.0, 0.0, 28.686]], "elements": ["Ti", "Ti", "Ti", "Ti", "O", "O", "O", "O", "O", "O", "O", "O", "Pb", "Pb", "Pb", "Pb", "O", "O", "O", "O", "Ti", "Ti", "Ti", "Ti", "O", "O", "O", "O", "O", "O", "O", "O", "Pb", "Pb", "Pb", "Pb", "O", "O", "O", "O", "Ti", "Ti", "Ti", "Ti", "O", "O", "O", "O", "O", "O", "O", "O", "Pb", "Pb", "Pb", "Pb", "O", "O", "O", "O", "Ir", "Ir", "Ir", "Ir", "Ir", "Ir", "Ir", "Ir", "Ir", "Ir", "Ir", "Ir", "Ir", "Ir", "Ir", "Ir", "Ir", "Ir", "Ir", "Ir", "Ir", "Ir", "Ir", "Ir", "Ir", "Ir", "Ir", "Ir", "Ir", "Ir", "Ir", "Ir", "Ir", "Ir", "Ir", "Ir"], "positions_angstrom": [[1.937, 6.718, 15.169], [1.938, 2.043, 15.056], [5.81, 6.707, 15.188], [5.812, 2.102, 15.15], [1.938, 4.906, 15.738], [1.937, 0.351, 14.624], [5.814, 4.85, 15.318], [5.811, 0.4, 14.76], [7.763, 7.037, 15.33], [7.783, 2.468, 15.286], [3.86, 7.037, 15.33], [3.843, 2.465, 15.284], [-0.023, 0.033, 13.093], [-0.036, 4.251, 13.342], [3.907, 0.036, 13.093], [3.914, 4.252, 13.338], [1.933, 6.587, 13.228], [1.935, 2.79, 13.26], [5.809, 6.699, 13.211], [5.811, 2.764, 13.275], [1.938, 6.408, 11.263], [1.936, 2.34, 11.269], [5.813, 6.424, 11.253], [5.811, 2.332, 11.258], [1.937, 4.659, 11.2], [1.937, 0.562, 11.334], [5.812, 4.667, 11.252], [5.809, 0.552, 11.306], [0.001, 6.803, 11.246], [-0.005, 2.667, 11.336], [3.873, 6.802, 11.247], [3.88, 2.67, 11.337], [0.0, 8.407, 9.332], [0.0, 4.192, 9.332], [3.874, 8.407, 9.332], [3.874, 4.192, 9.332], [1.937, 6.824, 9.332], [1.937, 2.609, 9.332], [5.812, 6.824, 9.332], [5.812, 2.609, 9.332], [1.937, 6.447, 7.343], [1.937, 2.232, 7.343], [5.811, 6.447, 7.343], [5.811, 2.232, 7.343], [1.939, 4.669, 7.339], [1.939, 0.454, 7.339], [5.813, 4.669, 7.339], [5.813, 0.454, 7.339], [0.0, 6.845, 7.377], [0.0, 2.63, 7.377], [3.875, 6.845, 7.377], [3.875, 2.63, 7.377], [7.746, 8.214, 5.5], [7.746, 3.999, 5.5], [3.871, 8.214, 5.5], [3.871, 3.999, 5.5], [1.937, 6.834, 5.501], [1.937, 2.619, 5.501], [5.812, 6.834, 5.501], [5.812, 2.619, 5.501], [8.356, 7.666, 17.317], [8.407, 4.84, 17.496], [8.347, 10.48, 17.335], [5.815, 7.713, 17.607], [5.812, 4.852, 17.364], [5.813, 10.498, 17.648], [11.019, 7.666, 17.322], [10.968, 4.839, 17.493], [11.026, 10.479, 17.336], [9.684, 9.055, 19.144], [9.685, 6.334, 19.349], [9.685, 3.376, 19.336], [7.13, 9.11, 19.392], [7.113, 6.262, 19.344], [7.112, 3.55, 19.358], [4.492, 9.11, 19.39], [4.508, 6.263, 19.343], [4.509, 3.549, 19.358], [8.394, 7.698, 21.269], [8.394, 4.888, 21.269], [8.394, 10.508, 21.269], [5.811, 7.698, 21.269], [5.811, 4.888, 21.269], [5.811, 10.508, 21.269], [10.976, 7.698, 21.269], [10.976, 4.888, 21.269], [10.976, 10.508, 21.269], [9.685, 9.103, 23.186], [9.685, 6.293, 23.186], [9.685, 3.483, 23.186], [7.102, 9.103, 23.186], [7.102, 6.293, 23.186], [7.102, 3.483, 23.186], [4.519, 9.103, 23.186], [4.519, 6.293, 23.186], [4.519, 3.483, 23.186]]}, "structure_relaxed_by_DFT": {"cell_angstrom": [[7.749, 0.0, 0.0], [0.0, 8.43, 0.0], [0.0, 0.0, 28.686]], "elements": ["Ti", "Ti", "Ti", "Ti", "O", "O", "O", "O", "O", "O", "O", "O", "Pb", "Pb", "Pb", "Pb", "O", "O", "O", "O", "Ti", "Ti", "Ti", "Ti", "O", "O", "O", "O", "O", "O", "O", "O", "Pb", "Pb", "Pb", "Pb", "O", "O", "O", "O", "Ti", "Ti", "Ti", "Ti", "O", "O", "O", "O", "O", "O", "O", "O", "Pb", "Pb", "Pb", "Pb", "O", "O", "O", "O", "Ir", "Ir", "Ir", "Ir", "Ir", "Ir", "Ir", "Ir", "Ir", "Ir", "Ir", "Ir", "Ir", "Ir", "Ir", "Ir", "Ir", "Ir", "Ir", "Ir", "Ir", "Ir", "Ir", "Ir", "Ir", "Ir", "Ir", "Ir", "Ir", "Ir", "Ir", "Ir", "Ir", "Ir", "Ir", "Ir"], "positions_angstrom": [[1.937, 6.681, 15.115], [1.937, 2.032, 15.004], [5.812, 6.724, 15.171], [5.812, 2.104, 15.117], [1.937, 4.865, 15.664], [1.937, 0.34, 14.59], [5.812, 4.862, 15.27], [5.812, 0.398, 14.737], [7.777, 7.026, 15.258], [7.788, 2.443, 15.225], [3.846, 7.026, 15.259], [3.835, 2.443, 15.224], [-0.033, 0.044, 13.082], [-0.038, 4.264, 13.326], [3.907, 0.044, 13.082], [3.912, 4.263, 13.327], [1.937, 6.557, 13.203], [1.937, 2.794, 13.222], [5.812, 6.699, 13.186], [5.812, 2.756, 13.249], [1.937, 6.403, 11.246], [1.937, 2.339, 11.26], [5.812, 6.42, 11.25], [5.812, 2.336, 11.251], [1.937, 4.65, 11.177], [1.937, 0.557, 11.322], [5.812, 4.656, 11.242], [5.812, 0.552, 11.29], [0.001, 6.79, 11.234], [-0.006, 2.663, 11.32], [3.873, 6.79, 11.234], [3.88, 2.663, 11.32], [0.0, 8.407, 9.332], [0.0, 4.192, 9.332], [3.874, 8.407, 9.332], [3.874, 4.192, 9.332], [1.937, 6.824, 9.332], [1.937, 2.609, 9.332], [5.812, 6.824, 9.332], [5.812, 2.609, 9.332], [1.937, 6.447, 7.343], [1.937, 2.232, 7.343], [5.811, 6.447, 7.343], [5.811, 2.232, 7.343], [1.939, 4.669, 7.339], [1.939, 0.454, 7.339], [5.813, 4.669, 7.339], [5.813, 0.454, 7.339], [0.0, 6.845, 7.377], [0.0, 2.63, 7.377], [3.875, 6.845, 7.377], [3.875, 2.63, 7.377], [7.746, 8.214, 5.5], [7.746, 3.999, 5.5], [3.871, 8.214, 5.5], [3.871, 3.999, 5.5], [1.937, 6.834, 5.501], [1.937, 2.619, 5.501], [5.812, 6.834, 5.501], [5.812, 2.619, 5.501], [8.369, 7.645, 17.267], [8.391, 4.832, 17.415], [8.36, 10.494, 17.286], [5.812, 7.704, 17.539], [5.812, 4.826, 17.33], [5.812, 10.507, 17.597], [11.003, 7.644, 17.268], [10.981, 4.831, 17.415], [11.013, 10.491, 17.285], [9.686, 9.03, 19.121], [9.686, 6.309, 19.256], [9.686, 3.355, 19.241], [7.122, 9.094, 19.302], [7.113, 6.258, 19.255], [7.112, 3.546, 19.287], [4.501, 9.094, 19.301], [4.51, 6.258, 19.255], [4.51, 3.546, 19.287], [8.395, 7.685, 21.195], [8.395, 4.875, 21.195], [8.395, 10.495, 21.195], [5.812, 7.685, 21.195], [5.812, 4.875, 21.195], [5.812, 10.495, 21.195], [10.978, 7.685, 21.195], [10.978, 4.875, 21.195], [10.978, 10.495, 21.195], [9.686, 9.09, 23.112], [9.686, 6.28, 23.112], [9.686, 3.47, 23.112], [7.103, 9.09, 23.112], [7.103, 6.28, 23.112], [7.103, 3.47, 23.112], [4.52, 9.09, 23.112], [4.52, 6.28, 23.112], [4.52, 3.47, 23.112]]}, "notes_on_the_results": {"warnings": ["The ceramic's top, from which the height is taken, is at its highest O, and 0.39 Å above the bare face's. Of the atoms in its outer 1 Å, 2 of 8 O have risen by 0.20 to 0.60 Å, 2 of 4 Ti have risen by 0.13 to 0.18 Å and 2 of 8 O have sunk by 0.38 to 0.53 Å. The rest have kept their heights within 0.1 Å."]}, "run_times": ["search of a film's placings with PET-MAD (96 atoms): 51 s on 16 vCPUs (Intel Xeon).", "r²SCAN+rVV10 relaxation of a slab, 5 runs (36 to 96 atoms): 62 to 803 s each on 16 vCPUs (AMD EPYC, Intel Xeon).", "r²SCAN+rVV10 levels of a slab (96 atoms): 47 s on 16 vCPUs (AMD EPYC)."]}